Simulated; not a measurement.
{"formula": "Ir2FeSi", "space_group": "P4/mmm", "property": "plasma frequency and Fermi velocity", "method": {"name": "r²SCAN", "program": "The DFT code and BoltzTraP2 26.3.1", "known_error": "In our tests on 28 metals, its plasma frequencies missed the measured ones by 13% in the median and were mostly too high, most of all in the magnets Fe and FeSn, at 1.7 and 2.6 times the measured."}, "notes": ["BoltzTraP2 interpolated the bands from 200 irreducible k-points. The sums over the Fermi surface are at 300 K, without spin–orbit coupling. The plasma frequency is Drude's, unscreened. All electrons are taken to have one mean free path λ, which isn't calculated. Correlations that make electrons heavier are left out.", "These are the figures of the magnetic order that is given, and can change much with that order.", "The remaining notes are on the crystal's structure and ground state.", "r²SCAN puts the magnetic metals Cr, Fe and Co too low in energy beside many of their compounds, so one that has been made can seem unstable, most of all where that element is among its competing phases.", "r²SCAN can give a metal moments that are too large, or that the real one lacks, and can choose the wrong order."], "structure": {"cell": {"a": 2.826, "c": 6.644}, "sites": [["Ir", "2g", 0, 0, 0.2809], ["Fe", "1c", 0.5, 0.5, 0], ["Si", "1d", 0.5, 0.5, 0.5]], "relaxed_in": "r²SCAN", "starting_structure": "a calculated one from the Alexandria database"}, "values": {"plasma_frequency_eV": 4.97, "rms_fermi_velocity_1e5_m_per_s": 6.3, "resistivity_times_mean_free_path_1e-16_ohm_m2": 14.0, "lowest_plasma_frequency_eV": 2.1, "highest_plasma_frequency_eV": 5.91, "resistivity_times_mean_free_path_along_best_axis_1e-16_ohm_m2": 9.89, "resistivity_times_mean_free_path_along_worst_axis_1e-16_ohm_m2": 83.8}, "ground_state": {"method": "r²SCAN", "program": "dft", "energy_above_hull_meV_per_atom": 77, "magnetic_order": "antiferromagnetic"}, "notes_on_the_results": {"notes": ["The plasma frequency is 5.91 eV in the ab plane and 2.10 along c, with a root mean square of 4.97. On their own k-mesh, these sums have 0.32 states per eV and atom at the Fermi level.", "The resistivity times λ is 9.89 × 10⁻¹⁶ Ω m² in the ab plane and 83.8 along c, with a harmonic mean of 14.0."]}, "run_times": {"this_property": ["r²SCAN single point with band energies, 3 runs (8 atoms, 900 k-points, spin-polarised): from 5 s (bands at 84 k-points) to 18 s (bands at 320 k-points) on 16 vCPUs (AMD EPYC), summing to 34 s.", "BoltzTraP2, band interpolation and Boltzmann transport, 2 runs (8 atoms, 20 bands): 12 s (84 irreducible k-points) and 14 s (200 irreducible k-points) on 4 vCPUs (AMD EPYC).", "Together these used 11 vCPU-minutes."]}}